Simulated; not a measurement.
{"material": "amorphous Ga₀.₉Si₀.₁O₁.₅₅ on monolayer MoTe₂", "family": "amorphous insulators on monolayer channels", "design": {"channel": "MoTe2", "host": "Ga", "guest": "Si", "share": 0.1, "nitrogen": 0}, "what": "one cell of amorphous Ga₀.₉Si₀.₁O₁.₅₅", "formula": "Ga44O76Si5", "method": "Quenched from the melt with the learned potential PET-MAD, which also gave the vibrations, and relaxed with its cell in r²SCAN (our DFT code). The gap with vibrations is from one snapshot, so its difference from the gap at rest is noisy. A gap is at Γ. It passes over one filled level for every 20 anions, and up to as many empty ones that are spread over fewer than ten atoms. The optical permittivity is from r²SCAN in VASP.", "check_against_measurements": {"summary": "This method failed its check, against 20 barriers for holes by photoemission on MoS₂ and WS₂ of one or more layers. A change of insulator was 1.31 eV off (root mean square), where 0.5 was allowed and predicting no change gives 1.28. The values were 1.0 eV off, and the worst, one each of TiO₂ and ZnO, 2.5 eV. Three changes of channel on silica were 0.95 eV off, against 0.57. Six conduction edges by internal photoemission were from 0.4 eV too low to 1.4 eV too high. These figures are from before hydrogen was tethered to the anions in the melt. The channel's gap, which the barrier for electrons subtracts, is unchecked, as are the density, the permittivity and the bonds.", "properties": {}}, "caveats": ["By our own rule, a cell is partly crystallised if its cations' strongest Bragg peak is over half a perfect crystal's. Glassy ones have 0.15 to 0.4 of it, and some lie between.", "The hybrid's gaps of these glasses can miss those of real films by about 2 eV either way. Silica's is 9.9 eV against a measured 8.9 (Afanas'ev and Stesmans, 2000)."], "quench_ps": 15.3, "partly_crystallised": false, "density_g_cm3": 4.521, "optical_permittivity_zz": 3.109, "gap_ev": {"r2scan": 2.651, "hse06": 3.833, "dielectric_dependent_pbe0": 5.306, "dielectric_dependent_pbe0_with_vibrations": 5.077}, "cations": {"Ga": {"anions_around": 4.477, "median_bond_angstrom": 1.889}, "Si": {"anions_around": 4.0, "median_bond_angstrom": 1.634}}, "largest_force_left_ev_angstrom": 0.049, "structure_from_learned_potential": {"lattice_angstrom": [[11.751, 0.0, 0.0], [0.0, 11.751, 0.0], [0.0, 0.0, 11.751]], "sites_fractional": [["O", 0.2516, 0.4959, 0.2267], ["O", 0.4384, 0.4812, 0.814], ["O", 0.2215, 0.1281, 0.9408], ["O", 0.4338, 0.726, 0.0305], ["O", 0.393, 0.7259, 0.8091], ["O", 0.0886, 0.731, 0.5173], ["O", 0.8708, 0.0826, 0.7434], ["Ga", 0.0951, 0.8278, 0.8993], ["O", 0.252, 0.7551, 0.186], ["O", 0.4479, 0.5777, 0.2579], ["O", 0.0299, 0.1315, 0.2367], ["O", 0.4267, 0.1409, 0.4848], ["O", 0.3651, 0.9743, 0.0379], ["O", 0.442, 0.8633, 0.2633], ["Ga", 0.8883, 0.2038, 0.2905], ["O", 0.9775, 0.4765, 0.0133], ["Ga", 0.5512, 0.9854, 0.7655], ["Ga", 0.3741, 0.0078, 0.549], ["Si", 0.8629, 0.5229, 0.9646], ["Ga", 0.2456, 0.0394, 0.7952], ["O", 0.3774, 0.428, 0.4792], ["Ga", 0.8446, 0.541, 0.6643], ["Ga", 0.3872, 0.4738, 0.6546], ["Ga", 0.2831, 0.8796, 0.2977], ["Ga", 0.5105, 0.2519, 0.7793], ["Si", 0.4714, 0.2754, 0.162], ["Ga", 0.1246, 0.1712, 0.5959], ["O", 0.6092, 0.751, 0.607], ["O", 0.0116, 0.0966, 0.5199], ["Ga", 0.6027, 0.5761, 0.2729], ["Ga", 0.7472, 0.1889, 0.7398], ["Ga", 0.6433, 0.9592, 0.0041], ["O", 0.9438, 0.8877, 0.9011], ["O", 0.458, 0.261, 0.299], ["Ga", 0.7355, 0.4293, 0.4142], ["Si", 0.2373, 0.3675, 0.1767], ["Ga", 0.6042, 0.5994, 0.5731], ["O", 0.7088, 0.9098, 0.758], ["O", 0.2351, 0.8916, 0.8674], ["O", 0.7396, 0.8344, 0.0071], ["Ga", 0.1776, 0.8716, 0.5644], ["O", 0.685, 0.517, 0.6765], ["Ga", 0.249, 0.6835, 0.7438], ["O", 0.8337, 0.5131, 0.8281], ["Si", 0.7065, 0.2149, 0.4869], ["O", 0.8546, 0.046, 0.3198], ["Ga", 0.8239, 0.9768, 0.8495], ["O", 0.4767, 0.925, 0.6371], ["O", 0.6591, 0.0916, 0.4596], ["O", 0.9323, 0.8566, 0.1779], ["Ga", 0.5947, 0.8348, 0.246], ["Ga", 0.1189, 0.4434, 0.7151], ["O", 0.5994, 0.1297, 0.7253], ["Ga", 0.9357, 0.0065, 0.6153], ["Ga", 0.3755, 0.1244, 0.9681], ["O", 0.4526, 0.6081, 0.6042], ["O", 0.599, 0.9649, 0.1521], ["O", 0.3341, 0.5393, 0.9998], ["O", 0.0606, 0.7551, 0.0334], ["Ga", 0.9873, 0.9795, 0.2567], ["O", 0.8513, 0.7041, 0.6531], ["O", 0.8528, 0.4649, 0.5156], ["Ga", 0.9005, 0.8041, 0.0351], ["Ga", 0.3425, 0.6345, 0.1378], ["O", 0.6597, 0.3155, 0.8093], ["O", 0.1206, 0.9, 0.2838], ["O", 0.05, 0.6638, 0.3011], ["O", 0.1029, 0.711, 0.7907], ["Ga", 0.4419, 0.0005, 0.1715], ["Ga", 0.0092, 0.7198, 0.6561], ["O", 0.3198, 0.0431, 0.2632], ["O", 0.5808, 0.344, 0.1242], ["O", 0.7506, 0.449, 0.0046], ["O", 0.7875, 0.2305, 0.5955], ["O", 0.2429, 0.0111, 0.636], ["Ga", 0.3368, 0.1675, 0.3522], ["O", 0.0384, 0.8871, 0.6543], ["O", 0.135, 0.3379, 0.095], ["Ga", 0.9848, 0.327, 0.0579], ["O", 0.8215, 0.9234, 0.543], ["Ga", 0.3349, 0.5258, 0.3642], ["O", 0.615, 0.323, 0.493], ["O", 0.8376, 0.6517, 0.0113], ["Ga", 0.7298, 0.3709, 0.1378], ["O", 0.4681, 0.15, 0.1009], ["O", 0.1302, 0.1449, 0.7486], ["O", 0.3562, 0.3374, 0.1089], ["Ga", 0.1189, 0.2297, 0.8819], ["O", 0.4045, 0.07, 0.8143], ["Ga", 0.3846, 0.8523, 0.9435], ["O", 0.8614, 0.2872, 0.1556], ["O", 0.7223, 0.4723, 0.2588], ["Ga", 0.3324, 0.4035, 0.9148], ["O", 0.6381, 0.5587, 0.4287], ["O", 0.7304, 0.0656, 0.9359], ["Ga", 0.6741, 0.4706, 0.8358], ["O", 0.5336, 0.9029, 0.9002], ["O", 0.1888, 0.3718, 0.8432], ["O", 0.2886, 0.7764, 0.6284], ["O", 0.2451, 0.5347, 0.6903], ["O", 0.6092, 0.6013, 0.9139], ["O", 0.9907, 0.3031, 0.3742], ["O", 0.2877, 0.9114, 0.4532], ["O", 0.9772, 0.2396, 0.9332], ["Ga", 0.1089, 0.2066, 0.3487], ["Ga", 0.0888, 0.7669, 0.1927], ["O", 0.004, 0.5448, 0.675], ["Ga", 0.9992, 0.4055, 0.493], ["Ga", 0.448, 0.7672, 0.6478], ["O", 0.4204, 0.272, 0.9063], ["Ga", 0.4618, 0.2959, 0.5012], ["O", 0.2334, 0.2791, 0.283], ["O", 0.104, 0.5086, 0.4543], ["O", 0.4337, 0.3199, 0.6579], ["Ga", 0.6808, 0.6902, 0.0225], ["O", 0.2605, 0.6541, 0.4041], ["O", 0.6822, 0.8434, 0.3681], ["Si", 0.1226, 0.6378, 0.4139], ["Ga", 0.7474, 0.9734, 0.4099], ["Ga", 0.7444, 0.8216, 0.6352], ["O", 0.0772, 0.3299, 0.6124], ["O", 0.2102, 0.1744, 0.4609], ["Ga", 0.4494, 0.613, 0.9108], ["O", 0.7696, 0.2708, 0.3733], ["O", 0.6371, 0.695, 0.175]]}, "structure_after_r2scan": {"lattice_angstrom": [[11.84, 0.118, -0.157], [0.118, 11.72, -0.119], [-0.157, -0.119, 11.715]], "sites_fractional": [["O", 0.2504, 0.4958, 0.2234], ["O", 0.4372, 0.4805, 0.8114], ["O", 0.2233, 0.1336, 0.9391], ["O", 0.4345, 0.7268, 0.03], ["O", 0.3929, 0.7278, 0.8097], ["O", 0.0872, 0.7334, 0.5141], ["O", 0.8659, 0.0829, 0.7505], ["Ga", 0.0923, 0.8276, 0.8972], ["O", 0.2536, 0.7544, 0.1851], ["O", 0.4477, 0.578, 0.2566], ["O", 0.0274, 0.1305, 0.2332], ["O", 0.4227, 0.1406, 0.4868], ["O", 0.3628, 0.9737, 0.0356], ["O", 0.4433, 0.862, 0.2641], ["Ga", 0.8872, 0.2015, 0.2917], ["O", 0.9748, 0.4716, 0.0318], ["Ga", 0.5469, 0.9868, 0.769], ["Ga", 0.3696, 0.0096, 0.5499], ["Si", 0.8642, 0.5189, 0.9731], ["Ga", 0.2391, 0.0384, 0.795], ["O", 0.3785, 0.4293, 0.4746], ["Ga", 0.8483, 0.544, 0.6682], ["Ga", 0.3877, 0.4751, 0.6474], ["Ga", 0.2847, 0.8803, 0.2957], ["Ga", 0.5142, 0.2631, 0.7796], ["Si", 0.4725, 0.271, 0.1661], ["Ga", 0.1218, 0.1688, 0.5919], ["O", 0.6086, 0.7527, 0.6072], ["O", 0.0035, 0.096, 0.5232], ["Ga", 0.602, 0.5758, 0.2732], ["Ga", 0.7437, 0.1896, 0.7403], ["Ga", 0.6443, 0.959, 0.0096], ["O", 0.9393, 0.8833, 0.8989], ["O", 0.4579, 0.2547, 0.3031], ["Ga", 0.7359, 0.4299, 0.414], ["Si", 0.2383, 0.3656, 0.1762], ["Ga", 0.6055, 0.6003, 0.5749], ["O", 0.7046, 0.9125, 0.7595], ["O", 0.2286, 0.8924, 0.866], ["O", 0.7399, 0.8323, 0.0115], ["Ga", 0.1767, 0.8726, 0.5609], ["O", 0.6907, 0.5207, 0.6789], ["Ga", 0.2498, 0.6856, 0.7406], ["O", 0.8407, 0.5113, 0.8338], ["Si", 0.7071, 0.2167, 0.4854], ["O", 0.8564, 0.0439, 0.3198], ["Ga", 0.8192, 0.9781, 0.8538], ["O", 0.4737, 0.9258, 0.6372], ["O", 0.6601, 0.094, 0.454], ["O", 0.936, 0.8566, 0.1748], ["Ga", 0.5954, 0.8345, 0.2496], ["Ga", 0.123, 0.4453, 0.7108], ["O", 0.5963, 0.1314, 0.7345], ["Ga", 0.9354, 0.0095, 0.6227], ["Ga", 0.3764, 0.1242, 0.9653], ["O", 0.4557, 0.6087, 0.6067], ["O", 0.5975, 0.9624, 0.1562], ["O", 0.3394, 0.5384, 0.9992], ["O", 0.0618, 0.7521, 0.0291], ["Ga", 0.9893, 0.979, 0.257], ["O", 0.8526, 0.7072, 0.6545], ["O", 0.853, 0.4659, 0.5167], ["Ga", 0.9011, 0.8008, 0.0323], ["Ga", 0.347, 0.6371, 0.1345], ["O", 0.6621, 0.3207, 0.8093], ["O", 0.1227, 0.8997, 0.2842], ["O", 0.0528, 0.664, 0.2949], ["O", 0.1051, 0.7102, 0.7871], ["Ga", 0.4406, 0.9975, 0.1703], ["Ga", 0.0094, 0.7236, 0.6521], ["O", 0.318, 0.0415, 0.2591], ["O", 0.5811, 0.3376, 0.1311], ["O", 0.7501, 0.4482, 0.0059], ["O", 0.7841, 0.2301, 0.5989], ["O", 0.2383, 0.0137, 0.6329], ["Ga", 0.3334, 0.1642, 0.3528], ["O", 0.0405, 0.8891, 0.656], ["O", 0.1362, 0.3285, 0.0951], ["Ga", 0.9838, 0.3191, 0.0638], ["O", 0.8206, 0.926, 0.5489], ["Ga", 0.3355, 0.5272, 0.3594], ["O", 0.6153, 0.3254, 0.4893], ["O", 0.8381, 0.649, 0.0187], ["Ga", 0.7287, 0.3684, 0.1366], ["O", 0.4693, 0.1462, 0.1009], ["O", 0.124, 0.147, 0.7471], ["O", 0.3572, 0.3339, 0.1128], ["Ga", 0.118, 0.235, 0.8811], ["O", 0.3984, 0.0606, 0.8152], ["Ga", 0.3864, 0.8528, 0.9392], ["O", 0.8588, 0.2812, 0.1549], ["O", 0.722, 0.4715, 0.2587], ["Ga", 0.3338, 0.4048, 0.9094], ["O", 0.6355, 0.5581, 0.4296], ["O", 0.7315, 0.0644, 0.9484], ["Ga", 0.6813, 0.4747, 0.8359], ["O", 0.535, 0.9031, 0.9029], ["O", 0.1882, 0.3753, 0.8422], ["O", 0.288, 0.7775, 0.6274], ["O", 0.2465, 0.5354, 0.6861], ["O", 0.6102, 0.6024, 0.9136], ["O", 0.9899, 0.3055, 0.3705], ["O", 0.2885, 0.9093, 0.4523], ["O", 0.9774, 0.2407, 0.931], ["Ga", 0.1098, 0.212, 0.3406], ["Ga", 0.0913, 0.7662, 0.1895], ["O", 0.0057, 0.5456, 0.672], ["Ga", 0.9996, 0.41, 0.4908], ["Ga", 0.4468, 0.7688, 0.6467], ["O", 0.4214, 0.2716, 0.9031], ["Ga", 0.4646, 0.2954, 0.4938], ["O", 0.2352, 0.2825, 0.2866], ["O", 0.1021, 0.5106, 0.4509], ["O", 0.4389, 0.322, 0.6521], ["Ga", 0.6823, 0.6897, 0.0266], ["O", 0.2594, 0.6532, 0.4065], ["O", 0.687, 0.8433, 0.3709], ["Si", 0.1229, 0.6383, 0.4108], ["Ga", 0.7526, 0.9742, 0.411], ["Ga", 0.7425, 0.8246, 0.6353], ["O", 0.0825, 0.3313, 0.6063], ["O", 0.204, 0.1657, 0.4559], ["Ga", 0.451, 0.6122, 0.9102], ["O", 0.7719, 0.2708, 0.3757], ["O", 0.6349, 0.6929, 0.1767]]}, "run_times": ["r²SCAN and HSE06 on the channel in our DFT code, 2 runs (3 to 12 atoms): 17 to 235 s each on 16 vCPUs (AMD EPYC, Intel Xeon).", "melt, quench and vibrations of the glass with PET-MAD, 6 runs (125 atoms): 2,671 to 3,158 s each on 4 vCPUs (AMD EPYC).", "r²SCAN relaxation of the glass in our DFT code, 6 runs (125 atoms): 157 to 601 s each on 16 vCPUs (AMD EPYC, Intel Xeon).", "levels of the glass in our DFT code, once with HSE06 and twice with dielectric-dependent PBE0, 6 runs (125 atoms): 372 to 672 s each on 16 vCPUs (AMD EPYC).", "melt and quench of the film with PET-MAD, 16 runs (183 atoms): 2,686 to 5,617 s each on 4 vCPUs (AMD EPYC).", "relaxation of the sheet on the film with PET-MAD and D3, 16 runs (219 atoms): 542 to 863 s each on 4 vCPUs (AMD EPYC).", "r²SCAN+rVV10 relaxation of the stack in our DFT code, 16 runs (219 atoms): 113 to 386 s each on 16 vCPUs (AMD EPYC, Intel Xeon)."]}